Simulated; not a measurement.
{"series": "The residual resistivity of PtSi (MnP type) with vacancies on sites of Si", "what_changes": "their number", "about": "These values are gathered from the members' own records, and the series may have further members that aren't given here. A pair of members is compared in the methods that have both. The methods disagree on it if two put it in opposite orders, each by more than any stated margin, and it's otherwise too close to tell if one is within that margin. Signs are counted likewise. A percentage is null where the mean size is within the margin. Agreement between methods doesn't show that they're right.", "quantities": [{"quantity": "the residual resistivity, in µΩ·cm", "methods_and_checks": ["The Kubo–Greenwood formula on plane-wave DFT in VASP, with our own extrapolation from an added scattering rate η to none, in three random supercells of about 200 sites, with their atoms at rest after relaxations by a learned potential and then PBEsol. The cells' scatter leaves a value unsure by several per cent or more, in all the methods alike, so close members' order is unsure. We didn't calculate whether a crystal would hold so much disorder. We compared about 680 of our results with about 3 defects for each 100 sites, in PBEsol, with the dilute limit by another method and program, which they needn't match exactly. In hosts with ample carriers, about 530 defects with no spin gave a median of 0.99 times that limit, with four fifths between 0.78 and 1.22 times, and all between 0.3 and 2.5. Another 70 weak scatterers, whose limit is under 5 µΩ·cm, gave 0.8 to 2.3 times, and 34 that were run with spin 0.2 to 1.9. In semimetals and other hosts with few carriers, 46 gave 0.1 to 3.3 times. That leaves out the cases that we call unresolved and ten whose guests lay in another place, and no larger amount was compared. The functionals share these errors, so their spread is no bound on them. This method narrowly passed its lab check on crystals. r²SCAN (or PBEsol, for three with moments) was off by a factor of 1.32 on average, where our limit for passing is 1.35, against the measured residual resistivities of 21 crystals with 2 to 26% of vacancies or solutes. It gave 0.6 to 1.3 times the measured value, but 3.5 times for one nitride whose perfect crystal is unstable. It put in the right order all ten pairs that differ only in amount, and whose measured values differ by over 20%. None had interstitials or exchanged atoms, and none was of NiAl, TiN, Ru, Mo, Rh or Ir."], "members": [{"member": "3.0 for each 100 of all its sites, which is 6% of its Si sites", "note": "Even with no defects, the shaken crystal's atoms ended 0.10 Å (rms) from the sites that another functional gave, so the host is unstable, or its structure depends on the functional. Its own distortion is in these values and in the perfect crystal's. In our other runs, in r²SCAN, this crystal distorted throughout a point defect's cell, so part of the value may come from the host's own distortion.", "r²SCAN": 41.2, "PBEsol": 41.5, "LDA": 41.8}, {"member": "6.0 for each 100 of all its sites, which is 12% of its Si sites", "note": "Even with no defects, the shaken crystal's atoms ended 0.10 Å (rms) from the sites that another functional gave, so the host is unstable, or its structure depends on the functional. Its own distortion is in these values and in the perfect crystal's. In our other runs, in r²SCAN, this crystal distorted throughout a point defect's cell, so part of the value may come from the host's own distortion. A cell changed its shape by 3%, which a film's surroundings might not allow.", "r²SCAN": 117.0, "PBEsol": 115.0, "LDA": 115.0}, {"member": "12.0 for each 100 of all its sites, which is 24% of its Si sites", "note": "Even with no defects, the shaken crystal's atoms ended 0.10 Å (rms) from the sites that another functional gave, so the host is unstable, or its structure depends on the functional. Its own distortion is in these values and in the perfect crystal's. In our other runs, in r²SCAN, this crystal distorted throughout a point defect's cell, so part of the value may come from the host's own distortion. A cell changed its shape by 6%, which a film's surroundings might not allow.", "r²SCAN": 166.0, "PBEsol": 159.0, "LDA": 157.0}], "agreement": {"margin": 2.0, "all methods": {"on_each_member's_sign": {"agree": 3, "disagree": 0}, "on_each_pair's_order": {"agree": 3, "disagree": 0}}, "PBEsol against r²SCAN": {"on_each_member's_sign": {"agree": 3, "disagree": 0}, "on_each_pair's_order": {"agree": 3, "disagree": 0}, "mean_difference": -2.9, "mean_absolute_difference_as_percent_of_the_mean_size": 2.9, "mean_absolute_difference_in_changes_between_members_as_percent_of_their_mean_size": 5.8}, "LDA against r²SCAN": {"on_each_member's_sign": {"agree": 3, "disagree": 0}, "on_each_pair's_order": {"agree": 3, "disagree": 0}, "mean_difference": -3.47, "mean_absolute_difference_as_percent_of_the_mean_size": 3.6, "mean_absolute_difference_in_changes_between_members_as_percent_of_their_mean_size": 7.7}}}]}